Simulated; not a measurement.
{"formula": "KVO(PO4)", "space_group": "P2_12_12_1", "property": "orbital make-up of the electronic states", "method": {"name": "r²SCAN+U (U = 1 eV on V), with Löwdin's projections of the states", "program": "our DFT code", "known_error": "In our tests on eleven compounds of Cr to Ni, VASP's U, which acts on other orbitals than our DFT code's, gave the d states 1 to 9 points more of the valence edge, in one made the lowest empty state another band's, and moved the d states' centre up by up to 0.4 eV and the anion's p down by up to 0.6 in the five where those were compared, while another choice of orbitals often changes a share by 10 to 60% of itself."}, "notes": ["Our DFT code projects the states on free atoms' orbitals, made orthogonal by Löwdin's method, and our own script averages over energy, so counts and shares are approximate.", "A shell's centre is the mean energy of the middle 80% of its filled states, over all its element's atoms, and its marks are the means around their 10% and 90% points. Its count includes its share of the bonds, so a formally empty shell has one too.", "What a shell has below the lowest energy that is counted, as in the 2s bands of N, O and F, is left out, so its count can be short.", "Energies are from the valence-band top, and states are counted down to −12 eV, or −17 for K 3p. A shell may have gaps between its marks, so its centre is a mean and needn't be a level. Weight in a distant band can pull a mark far out, and the centre too.", "The U lowers the filled states of the shell that it acts on and raises the empty ones, so these figures depend on its size.", "The shares of the highest filled and the lowest empty state are means over any states that are degenerate with them. Those within 0.3 eV can differ, since a flatter band nearby can outweigh that state.", "The rest of the states lies in shells that aren't named, such as most elements' outer s, or in no orbital, as between the atoms. Most metals' empty p shells aren't projected on, so their neighbours' counts and shares take in part of that weight.", "The remaining notes are on the crystal's structure and ground state.", "r²SCAN+U can choose the wrong magnetic order, or give one to a crystal that really has none.", "A U can give moments to a compound with one d electron that really has none, as it does the metal SrVO₃, and VO₂, whose ions really pair."], "caution": "The crystal's structure or ground state is in some doubt; see the notes after the results.", "values": {"filled_shells": {"K 3p": {"electrons_per_atom": 6.0, "centre_eV": -12.02, "lower_mark_eV": -12.1, "upper_mark_eV": -12.0}, "V 3d": {"electrons_per_atom": 3.0, "centre_eV": -3.08, "lower_mark_eV": -6.0, "upper_mark_eV": -0.1}, "P 3p": {"electrons_per_atom": 1.0, "centre_eV": -6.46, "lower_mark_eV": -6.9, "upper_mark_eV": -4.4}, "O 2p": {"electrons_per_atom": 4.9, "centre_eV": -3.96, "lower_mark_eV": -7.0, "upper_mark_eV": -2.1}}, "shares_within_0.3_eV_of_the_valence_band_top_percent": {"V 3d": 78, "O 2p": 19, "P 3p": 1, "the rest": 2}, "shares_within_0.3_eV_of_the_conduction_band_bottom_percent": {"V 3d": 69, "O 2p": 27, "P 3p": 1, "the rest": 4}, "shares_of_the_highest_filled_state_percent": {"V 3d": 76, "O 2p": 21, "P 3p": 1, "the rest": 2}, "shares_of_the_lowest_empty_state_percent": {"V 3d": 69, "O 2p": 25, "P 3p": 1, "the rest": 5}, "other_spins_edge_below_the_valence_band_top_eV": 1.86, "other_spins_edge_above_the_conduction_band_bottom_eV": 0.66, "top_and_bottom_have_opposite_spins": false}, "structure": {"cell": {"a": 7.327, "b": 7.65, "c": 8.369}, "sites": [["K", "4a", 0.1163, 0.0366, 0.2399], ["V", "4a", 0.1165, 0.4452, 0.8842], ["P", "4a", 0.1226, 0.3122, 0.5956], ["O", "4a", 0.0305, 0.9119, 0.814], ["O", "4a", 0.0673, 0.1249, 0.5564], ["O", "4a", 0.0836, 0.3075, 0.0243], ["O", "4a", 0.1775, 0.402, 0.4388], ["O", "4a", 0.2233, 0.6773, 0.2226]], "relaxed_in": "r²SCAN+U (U = 1 eV on V)", "starting_structure": "a calculated one from the Materials Project"}, "ground_state": {"method": "r²SCAN+U", "program": "our DFT code", "energy_above_hull_meV_per_atom": 26, "magnetic_order": "ferromagnetic", "kind_of_order_is_decided_in_this_method": false}, "notes_on_the_results": {"notes": ["The highest energy at which K 3p holds most of the states is −11.94 eV, and the next band begins 2.50 eV above that.", "The remaining notes are on the crystal's structure and ground state.", "The crystal lies 26 meV per atom above another structure of this formula, a measured one (COD 1001464) in space group Pna2_1.", "The magnetic order is undecided, since the lowest states are too close to rank with confidence.", "The gap depends on the order: in r²SCAN+U and on the same k-points, another state, with opposed spins and no net moment, has a gap that is 0.08 eV wider.", "The electrons with a U may settle in several states, and this is the lowest that a search found in this cell."]}, "run_times": {"this_property": ["Our DFT code, r²SCAN+U single point with density of states (32 atoms, 48 k-points, 448-point k-mesh for the density of states, spin-polarised): 4.6 min on 16 vCPUs (AMD EPYC)."]}}